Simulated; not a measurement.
{"formula": "FeCo3", "space_group": "P6_3/mmc", "property": "magnetic ground state among collinear orders", "method": {"name": "r²SCAN", "program": "dft", "known_error": "On metals of V to Ni other than oxides and halides in our tests, it told rightly whether a magnet has a net moment or is an antiferromagnet in 82 of 96, made strong magnets' net moments 14% too large on average, and gave moments to 13 of 22 that have no magnetic order. Its competing phases and elements may have used any of our builds. Put on one zero, their energies agreed within 0.13 meV per atom in nine of ten, but about one magnetic run in fifty ended in another state."}, "notes": ["The moments are spins alone, and a site's is that within a sphere whose radius is about 0.4 of its atom's shortest bond.", "Moments that are too large can reverse the polarisation's sign, as they do in iron.", "r²SCAN puts the magnetic metals Cr, Fe and Co too low in energy beside many of their compounds, so one that has been made can seem unstable, most of all where that element is among its competing phases.", "In our tests r²SCAN made most magnetic metals' net moments too large, a few by over half. A weak moment can be several times too large, and even a large one may not be real."], "caution": "Some of these results are doubtful; see the notes after them.", "values": {"magnetic_order": "ferromagnetic", "kind_of_order_is_decided_in_this_method": true, "net_moment_μB_per_formula_unit": 8.19, "magnetisation_T": 2.16, "site_moments_μB": {"Fe": 2.94, "Co": 1.92}, "spin_polarisation_at_fermi_level_percent": -78, "list_of_orders": [{"order": "parallel spins", "energy_meV_per_magnetic_atom": 0}, {"order": "spins opposed in none of the Co–Co pairs at 2.46 Å, 1/3 of the Co–Fe pairs at 2.47 Å and none of the Co–Co pairs at 2.53 Å", "energy_meV_per_magnetic_atom": 141}, {"order": "spins opposed in none of the Co–Co pairs at 2.46 Å, none of the Co–Fe pairs at 2.47 Å and half of the Co–Co pairs at 2.53 Å", "energy_meV_per_magnetic_atom": 144}, {"order": "Co opposed to Fe (spins opposed in none of the Co–Co pairs at 2.46 Å, all of the Co–Fe pairs at 2.47 Å and none of the Co–Co pairs at 2.53 Å)", "energy_meV_per_magnetic_atom": 265}]}, "structure": {"cell": {"a": 4.94, "c": 4.188}, "sites": [["Fe", "2c", "1/3", "2/3", 0.25], ["Co", "6h", 0.8338, 0.6676, 0.25]], "relaxed_in": "r²SCAN", "starting_structure": "a calculated one from the Open Quantum Materials Database"}, "ground_state": {"method": "r²SCAN", "program": "dft", "energy_above_hull_meV_per_atom": 169}, "notes_on_the_results": {"notes": ["By their coarse meshes of k-points, the list's energies can be several meV off.", "The polarisation is averaged over about 0.1 eV, and is negative since it favours the minority spin.", "Another structure of this formula, one from the Materials Project in space group Pm-3m, lies 72 meV per atom below the crystal.", "This is the lowest state found from 12 collinear starts. The list's distances and energies, per Fe or Co atom, are from rougher runs with fewer k-points, on the structure relaxed from parallel spins. One opposed order ends in a cell of another shape, which differs from this one by a strain of up to 12%, and lies 45 meV per Fe or Co atom above this state. That isn't a coupling of the spins. The list leaves out further states, from +156 up."]}}